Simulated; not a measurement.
{"step": "cyclo[CCHCH2CHCHCHCHCH]* → cyclo[CCCH2CHCHCHCHCH]* + H*", "face": "Rh(100)", "about": "Part of a network of reactions for the thermal atomic layer deposition of Rh on itself. The slab was cut from the crystal at rev-vdW-DF2's lattice (a = 3.811 Å), and is 7.6 Å thick, with its lowest 60% of atoms held. In rev-vdW-DF2 its surface energy is 14% above that of the lowest face that was tried, (111). In rev-vdW-DF2's tests of this slab with Cl, CO and an adatom, a finer k-mesh than the energies' moved an energy of adsorption by up to 0.01 eV (0.6%), a wider cell (where the site was the same) by 0.007 eV (0.4%), and more held layers by 0.02 eV (1.1%), where the percentages are of those energies' mean size.", "method": "Plane-wave PAW DFT in our DFT code. rev-vdW-DF2 made the structures and vibrations, from starts that learned potentials proposed, and r²SCAN+rVV10, optB88-vdW and RPBE are single points on those structures. optB88-vdW is close kin to rev-vdW-DF2, so their agreement shows little, and RPBE has no dispersion, so it binds large fragments too weakly. A star marks what is adsorbed. Each fragment is alone in its cell on a clean face, where a film that grows is crowded and rough. Energies are electronic, with no zero-point energy unless they say so. The slab is Rh80, with its lowest 48 atoms held, in a cell of 1.16 nm² by 25 Å, with a dipole correction. Its k-mesh is 2×2 shifted for structures and 3×3 for energies, which are extrapolated from a Gaussian smearing of 0.2 eV. Each energy had a search for lower electronic states. rev-vdW-DF2's also tested for a magnet, and the other methods have spin only where it found one. Wavenumbers are with the slab held still, so by the reduced mass the stretch of a bond to one of its atoms is too low, by up to about half where that atom is much the lighter. Reactants and products are each at their lowest found, and apart, from runs that aren't among those timed here. Atoms count as bonded within 1.22 times the sum of their covalent radii plus 0.1 Å, and hollows of different stacking aren't told apart.", "search": "The learned potential PET-MAD began 18 scans and 40 guesses with the bonds half made, and refined the lowest, which it also tried at 24 other places. Another learned potential climbed from 32 copies of the lowest tops. DFT tried 3 of the lowest paths, and a lower one may exist. Moves between sites and conformers are taken to be faster than the step. One calculator jumped between all these structures, which is the likely cause of any warning on its trajectory's energy.", "known_errors": ["Against 15 barriers of small molecules on Ru, Rh, Ir and NiAl, derived from measurements (three are those of functionals that match molecular beams, one of them RPBE), the mean absolute error was 0.41 eV (46% of the mean size) in rev-vdW-DF2, 0.50 (55%) in r²SCAN+rVV10, 0.35 (39%) in optB88-vdW and 0.16 (18%) in RPBE. On average rev-vdW-DF2 put the 7 from the gas 0.56 eV (77%) too low, the 5 splittings on the surface 0.29 eV (31%) too low and the 3 recombinations 0.28 eV (22%) too high. In rev-vdW-DF2, 29 differences between them of over 0.2 eV (0.87 on average) were 58% off, and 86% had the right sign. So rev-vdW-DF2 missed our pass mark (0.2 eV and 25%, with differences under 50% off and 85% right in sign). RPBE met it. Trends between faces are barely tested. No measured case had a halogen, a precursor or a large ligand, or was on Mo or a silicide.", "A random 162 steps were searched again on PET-MAD alone, about three times as hard and from another seed. In rev-vdW-DF2 its top was over 0.1 eV lower (about 14% of a typical barrier) in 24, and that much higher in 11. Only 10 of the lower ones were converged saddles that lead to the products, and those were at most 0.5 eV lower.", "As a test of the program alone, VASP made r²SCAN+rVV10 single points on the same structures for 1099 steps of smaller fragments without spin. Its barriers differed from our DFT code's by a mean 0.004 eV (0.6% of their mean size), and by at most 0.03."], "outcome": "The top is a saddle that was converged on DFT's forces, with a negative curvature along its mode. DFT relaxations from its two sides gave the structures before and after it. Those could stop at 0.05 eV/Å, so either may be a shelf and no true minimum.", "top_above_the_reactants_eV": {"rev-vdW-DF2": 0.46, "r²SCAN+rVV10": 0.47, "optB88-vdW": 0.53, "RPBE": 0.57, "range": "0.11 eV, 22% of their mean size (0.07 eV without RPBE)"}, "reaction_energy_eV": {"rev-vdW-DF2": -0.15, "r²SCAN+rVV10": -0.19, "optB88-vdW": -0.09, "RPBE": -0.04, "range": "0.15 eV, 128% of their mean size (0.10 eV without RPBE)", "signs": "agree"}, "rates": {"about": "By transition-state theory, at kT/h over the highest in free energy of the top and the two sides, with no tunnelling, diffusion or count of equivalent paths. Where two fragments meet, a constant is per site, and is to be multiplied by both coverages. The adsorbate's atoms vibrate harmonically on a rigid slab, with imaginary modes and those under 50 cm⁻¹ raised to that, which understates the entropy of what is loosely bound.", "°C": [200, 300, 400], "forward": {"rev-vdW-DF2_zero_point_change_to_the_top_eV": -0.15, "rev-vdW-DF2_prefactor_over_the_top_at_300_°C_per_s": "5.8e+12", "log10_rate_constant_per_s": {"rev-vdW-DF2": [9.4, 10.0, 10.5], "r²SCAN+rVV10": [9.3, 10.0, 10.4], "optB88-vdW": [8.6, 9.4, 10.0], "RPBE": [8.3, 9.1, 9.7], "range": [1.1, 0.9, 0.8], "range_without_RPBE": [0.8, 0.6, 0.5]}}, "backward": {"rev-vdW-DF2_zero_point_change_to_the_top_eV": 0.0, "rev-vdW-DF2_prefactor_over_the_top_at_300_°C_per_s": "5.3e+12", "log10_rate_constant_per_s": {"rev-vdW-DF2": [6.2, 7.4, 8.2], "r²SCAN+rVV10": [5.6, 6.9, 7.8], "optB88-vdW": [6.1, 7.3, 8.1], "RPBE": [6.3, 7.4, 8.2], "range": [0.7, 0.5, 0.4], "range_without_RPBE": [0.6, 0.5, 0.4]}}}, "in_rev-vdW-DF2": {"apart": {"cyclo[CCHCH2CHCHCHCHCH]*": "C to 2 Rh; C to 1 Rh (×6)", "cyclo[CCCH2CHCHCHCHCH]*": "C to 2 Rh (×2); C to 1 Rh (×5)", "H*": "H to 2 Rh"}, "along_the_path": {"before": {"eV_against_the_top_on_the_structures_mesh": -0.21, "parting_C15–H16_Å": 1.16, "bonded": "C to 2 Rh (×2); C to 1 Rh (×5); H to 1 Rh"}, "top": {"eV_against_the_top_on_the_structures_mesh": 0.0, "parting_C15–H16_Å": 1.56, "bonded": "C to 2 Rh (×2); C to 1 Rh (×5); H to 1 Rh"}, "after": {"eV_against_the_top_on_the_structures_mesh": -0.61, "parting_C15–H16_Å": 2.86, "bonded": "C to 2 Rh (×2); C to 1 Rh (×5); H to 2 Rh"}}, "at_the_top": {"bonds_to_the_slab_Å": {"C1–Rh(s)": [2.05, 2.1], "C2–Rh(s)": [2.11], "C4–Rh(s)": [2.4], "C6–Rh(s)": [2.3], "C8–Rh(s)": [2.19], "C10–Rh(s)": [2.16], "C15–Rh(s)": [2.1, 2.12], "H16–Rh(s)": [1.62]}, "own_bonds_Å": {"C1–C2": 1.45, "C2–C4": 1.45, "C4–C6": 1.44, "C6–C8": 1.46, "C8–C10": 1.46, "C10–C12": 1.53, "C1–C15": 1.43, "C12–C15": 1.52}, "bader_charge_e": -0.44, "bader_charges_e": {"C1": -0.2, "C2": -0.07, "C4": -0.08, "C6": -0.08, "C8": -0.09, "C10": -0.08, "C12": 0.07, "C15": -0.17}, "work_function_eV": {"clean": 5.37, "with_it": 4.46}, "d_band_centre_of_the_bonded_atoms_when_clean_eV": -1.69, "largest_move_of_a_slab_atom_Å": 0.18, "wavenumbers_cm-1": "777i 95 159 173 244 248 286 328 361 392 399 476 493 525 549 604 679 688 749 769 799 831 850 858 904 927 997 1011 1065 1135 1180 1221 1246 1308 1318 1345 1346 1395 1406 1412 1883 2905 2926 2964 3001 3001 3017 3032", "structure_Å": "C1 0.00 0.00 1.49; C2 -0.93 -0.92 2.12; H3 -1.89 -0.51 2.45; C4 -0.84 -2.35 2.23; H5 -1.79 -2.78 2.55; C6 0.19 -3.36 2.15; H7 -0.14 -4.32 2.59; C8 1.65 -3.26 2.08; H9 2.15 -4.16 2.47; C10 2.47 -2.05 2.11; H11 3.53 -2.31 2.25; C12 2.09 -0.71 2.75; H13 3.00 -0.21 3.07; H14 1.41 -0.82 3.61; C15 1.42 0.03 1.59; H16 1.95 1.48 1.77; Rh(s) -0.77 -1.34 0.06; Rh(s) -0.67 1.38 0.12; Rh(s) -0.66 -4.01 0.11; Rh(s) 2.03 -3.99 0.05; Rh(s) 2.09 -1.34 0.11; Rh(s) 2.07 1.42 0.16"}}, "run_times": ["a search for a fragment's poses with the learned potential PET-MAD (96 atoms): 1,245 s on 16 vCPUs (Intel Xeon).", "a search for a step's saddles with the learned potential PET-MAD (96 atoms): 861 s on 16 vCPUs (Intel Xeon).", "rev-vdW-DF2 search for a saddle and its ends in our DFT code, with the learned potential PET-MAD choosing the steps (96 atoms): 1,579 s on 16 vCPUs (Intel Xeon).", "rev-vdW-DF2 relaxation of a slab in our DFT code (80 atoms): 67 s on 16 vCPUs (Intel Xeon).", "rev-vdW-DF2 single point on a slab in our DFT code, with a search for lower electronic states, 3 runs (80 to 96 atoms): 36 to 594 s each on 16 vCPUs (AMD EPYC, Intel Xeon).", "r²SCAN+rVV10 single point on a slab in our DFT code, with a search for lower electronic states, 2 runs (80 to 96 atoms): 157 to 207 s each on 16 vCPUs (AMD EPYC).", "optB88-vdW single point on a slab in our DFT code, with a search for lower electronic states, 2 runs (80 to 96 atoms): 129 to 137 s each on 16 vCPUs (Intel Xeon).", "RPBE single point on a slab in our DFT code, with a search for lower electronic states, 2 runs (80 to 96 atoms): 67 to 153 s each on 16 vCPUs (Intel Xeon).", "searches for saddles and their ends with a learned potential, and not DFT (96 atoms): 21 s on one shared H100.", "rev-vdW-DF2 force constants of an adsorbate by finite differences in our DFT code, 3 runs (96 atoms): 652 to 1,541 s each on 16 vCPUs (AMD EPYC, Intel Xeon)."]}